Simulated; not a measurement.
{"material": "amorphous SiO₂/largely crystalline HfO₂ with an oxide layer of 50% Ag and 50% Mg", "family": "dipole layers between amorphous silica and largely crystalline hafnia", "design": {"dopant": "Mg", "codopant": "Ag", "share": 50}, "added_cations_1e14_per_cm2": {"Ag": 3.63, "Mg": 3.63}, "method": "Learned potentials made this structure. NEP89 quenched the two films, and PET-MAD relaxed them, and then, with every mass set to 25 u, melted the middle of the stack at 5000 K, held it at 3200 K for 4.5 ps, cooled it to 1400 K in 9 ps and then to 100 K, and relaxed it. r²SCAN at 500 eV (PAW, Γ point, dipole correction) then relaxed it for up to 12 steps, towards 0.12 eV/Å. Atoms tagged 0 stayed where the potentials put them, and those tagged 2 moved as one body. The undoped stacks' and crystalline oxides' values were calculated beforehand in the DFT code, with the same PAW files. A threshold shift is the vacuum step of a blank, which is the same stack with a layer of HfO₂, less this stack's.", "check_against_measurements": "This method missed its check: for six elements, differences between mean shifts were 0.32 V off, where 0.25 was allowed and predicting no change gives 0.44. That supports a large change's direction, and not its size. The other quantities are unchecked. No measured shift was compared for Ag.", "limits": "There is no silicon channel, gate metal or fixed charge, and the layer was put at the interface by hand. The potentials have no explicit long-range electrostatics. PET-MAD's energies favour large dipoles more than r²SCAN's do, so it probably exaggerates differences between layers. The slab's free faces can set its gap. The melt's height is fixed by an assumed volume for each oxide, which the added thickness mostly repeats.", "note": "This is one small glass. Its step scatters from glass to glass by 0.6 to 1.2 V, depending on the layer, so only the mean of many is a prediction. A state's shares are as the DFT code divides it among the atoms, and another division would give other shares.", "zero_of_the_shifts": "The blank only adds HfO₂ to HfO₂, which should shift nothing, yet its vacuum step lies 0.26 ± 0.05 V from that of the stack with no layer, for an unknown cause. So the zero of these shifts is unsure by about that much, and those from the blank were mostly more negative than the measured ones.", "threshold_shift_of_all_cells_V": {"mean": -0.776, "standard_error": 0.081, "cells": 123, "mean_from_the_stack_with_no_layer": -0.506}, "r2SCAN": {"vacuum_step_hafnia_less_silica_eV": -1.936, "slab_gap_eV": 3.017, "highest_filled_state_shares": {"O": 0.53, "Si": 0.03, "Hf": 0.0, "Mg": 0.0, "Ag": 0.44}, "lowest_empty_state_shares": {"O": 0.49, "Si": 0.03, "Hf": 0.18, "Mg": 0.02, "Ag": 0.29}, "threshold_shift_V": 0.513, "largest_force_left_eV_per_angstrom": 0.504, "dopants": {"Ag": {"effective_coordination_number": 3.21, "oxygen_bond_angstrom": 2.322, "share_of_its_oxygens_on_Si": 0.71, "share_of_its_oxygens_on_Hf": 0.71}, "Mg": {"effective_coordination_number": 4.27, "oxygen_bond_angstrom": 2.016, "share_of_its_oxygens_on_Si": 0.5, "share_of_its_oxygens_on_Hf": 0.64}}, "Si_O_Si_bridges": 38, "oxygens_on_one_Si": 20, "O_O_bonds": 0}, "structure_from_the_learned_potentials": {"cell_angstrom": [10.5, 10.5, 28.0], "elements": "O O Si O O O O O O Si Si O Si Si Si O O O Si O O O Si O O O Si Si O O Si O O O Si O Si O O Si O O O O O Si O Si O Si Si O O Si Si Si O O O O O Si O O O O Si Si O O O O Hf Hf O Hf O O Hf O Hf O O Hf Hf O Hf O Hf O O O O O O Hf O O O O O Hf O Hf O O Hf Hf O O Hf O O O O O O O O O Hf O O O O Hf O O Hf Hf Hf O O Hf O Hf Hf O O O O O Hf O O O Mg O Mg Ag Mg Ag Ag O Mg Ag O O", "tags": "10000100011111010100010000011110100100011101110110011100100100010010101011121212111122212122221111112211112121212221212212112212111122222222112211111111111111", "positions_angstrom": [[5.161, 4.346, 10.052], [2.27, 1.735, 8.324], [4.449, 5.534, 6.126], [8.019, 7.15, 5.134], [8.524, 3.012, 6.358], [9.066, 3.346, 12.024], [5.318, 6.712, 5.386], [0.569, 9.319, 8.574], [6.514, 10.289, 7.624], [2.861, 0.738, 9.548], [4.805, 4.085, 14.064], [5.08, 6.697, 11.206], [8.802, 4.921, 11.799], [0.906, 0.187, 12.111], [6.81, 8.898, 8.442], [3.359, 4.726, 14.527], [5.598, 1.404, 5.761], [8.342, 9.004, 9.076], [6.651, 0.181, 6.026], [6.735, 7.722, 7.332], [9.37, 0.597, 7.777], [0.32, 1.592, 12.735], [8.494, 4.187, 7.471], [1.124, 5.967, 8.249], [9.398, 8.479, 6.825], [2.342, 7.92, 7.103], [1.857, 1.486, 6.736], [9.404, 2.237, 13.174], [4.361, 0.824, 10.244], [6.056, 4.867, 14.766], [5.041, 10.029, 15.845], [7.057, 4.287, 8.171], [1.352, 8.632, 17.36], [2.818, 5.676, 6.032], [5.484, 4.293, 8.516], [10.267, 3.498, 17.491], [4.62, 2.615, 6.259], [8.17, 0.663, 5.589], [8.886, 5.684, 7.055], [4.151, 7.587, 12.191], [2.571, 7.062, 12.278], [4.943, 4.421, 12.485], [1.88, 10.378, 6.504], [4.209, 9.111, 11.704], [8.2, 1.197, 13.239], [0.239, 4.683, 9.216], [4.791, 5.529, 7.722], [0.193, 5.11, 17.385], [5.781, 8.946, 9.663], [1.972, 9.331, 7.738], [1.638, 6.504, 6.783], [10.164, 9.742, 11.704], [1.792, 10.122, 13.385], [5.678, 5.2, 11.306], [9.27, 1.555, 6.454], [6.573, 7.714, 5.712], [1.381, 3.887, 9.943], [0.367, 1.914, 6.177], [4.869, 4.063, 5.526], [5.325, 0.599, 17.096], [4.868, 2.918, 7.86], [9.285, 6.987, 6.172], [3.149, 9.836, 8.73], [6.458, 0.012, 11.685], [9.59, 3.572, 8.499], [6.321, 9.27, 5.239], [5.234, 10.016, 10.785], [9.541, 9.507, 8.081], [1.825, 0.583, 10.798], [3.066, 2.214, 5.939], [9.543, 2.833, 14.735], [0.346, 6.641, 5.781], [6.499, 2.181, 17.651], [10.034, 1.613, 16.365], [1.343, 0.888, 16.972], [3.286, 0.806, 21.329], [8.613, 8.661, 17.275], [8.536, 9.897, 20.85], [5.047, 9.772, 18.765], [6.784, 7.492, 22.864], [8.083, 4.998, 15.163], [10.077, 5.643, 18.843], [0.716, 7.687, 14.674], [9.238, 8.122, 15.369], [10.285, 6.053, 21.34], [3.282, 4.679, 22.814], [8.539, 3.389, 22.437], [8.354, 1.131, 17.286], [5.037, 8.64, 22.434], [6.965, 5.889, 18.978], [1.537, 7.169, 21.048], [5.034, 1.924, 21.043], [5.036, 7.172, 21.046], [3.284, 9.93, 22.797], [5.417, 8.681, 16.707], [8.361, 10.001, 18.7], [7.452, 6.796, 15.761], [10.267, 0.23, 19.152], [7.633, 3.82, 16.87], [9.705, 5.729, 16.212], [10.284, 7.492, 22.863], [3.286, 6.052, 21.34], [3.374, 8.627, 18.856], [1.683, 10.114, 18.689], [4.869, 6.246, 17.25], [3.353, 0.644, 19.196], [6.785, 6.056, 21.337], [1.596, 9.456, 15.427], [10.29, 2.239, 22.857], [3.435, 10.211, 15.687], [8.536, 8.643, 22.435], [6.704, 0.735, 19.196], [8.541, 4.648, 20.857], [1.54, 1.923, 21.038], [1.531, 9.895, 20.85], [10.151, 10.172, 15.492], [6.788, 9.935, 22.806], [3.379, 5.771, 19.24], [5.041, 9.896, 20.851], [10.29, 4.681, 22.814], [2.961, 7.041, 17.678], [3.286, 2.236, 22.864], [6.727, 8.736, 19.071], [8.373, 8.576, 13.806], [5.031, 4.645, 20.858], [5.035, 3.388, 22.438], [6.772, 3.328, 19.247], [6.786, 4.682, 22.808], [5.09, 4.846, 18.704], [2.456, 6.512, 14.27], [8.362, 4.457, 18.746], [4.795, 3.298, 17.524], [8.534, 7.172, 21.046], [10.288, 0.804, 21.33], [6.786, 2.242, 22.86], [1.536, 8.639, 22.435], [6.786, 0.806, 21.332], [3.288, 7.489, 22.866], [10.285, 9.933, 22.805], [8.537, 1.923, 21.044], [1.683, 5.551, 17.034], [5.882, 10.243, 14.558], [1.538, 3.388, 22.436], [1.536, 4.644, 20.855], [9.782, 5.474, 10.516], [4.997, 2.486, 14.174], [8.291, 9.894, 12.42], [3.076, 7.612, 15.717], [6.929, 7.486, 17.61], [2.201, 5.341, 11.127], [6.25, 1.127, 13.343], [10.336, 7.648, 11.104], [2.972, 2.315, 16.954], [8.89, 5.5, 13.328], [5.44, 6.918, 15.409], [3.242, 1.283, 13.732], [4.48, 7.231, 13.734], [7.283, 5.223, 11.304]]}, "structure_after_r2SCAN": {"cell_angstrom": [10.5, 10.5, 28.0], "elements": "O O Si O O O O O O Si Si O Si Si Si O O O Si O O O Si O O O Si Si O O Si O O O Si O Si O O Si O O O O O Si O Si O Si Si O O Si Si Si O O O O O Si O O O O Si Si O O O O Hf Hf O Hf O O Hf O Hf O O Hf Hf O Hf O Hf O O O O O O Hf O O O O O Hf O Hf O O Hf Hf O O Hf O O O O O O O O O Hf O O O O Hf O O Hf Hf Hf O O Hf O Hf Hf O O O O O Hf O O O Mg O Mg Ag Mg Ag Ag O Mg Ag O O", "tags": "10000100011111010100010000011110100100011101110110011100100100010010101011121212111122212122221111112211112121212221212212112212111122222222112211111111111111", "positions_angstrom": [[5.224, 4.345, 10.064], [2.27, 1.735, 8.324], [4.449, 5.534, 6.126], [8.019, 7.15, 5.134], [8.524, 3.012, 6.358], [8.89, 3.662, 11.796], [5.318, 6.712, 5.386], [0.569, 9.319, 8.574], [6.514, 10.289, 7.624], [2.978, 0.792, 9.478], [5.201, 4.421, 14.044], [4.889, 6.79, 10.95], [8.793, 5.247, 11.502], [1.059, 0.639, 12.029], [6.81, 8.898, 8.442], [3.798, 5.017, 14.656], [5.598, 1.404, 5.761], [8.338, 9.022, 9.075], [6.651, 0.181, 6.026], [6.735, 7.722, 7.332], [9.37, 0.597, 7.777], [0.42, 2.078, 12.52], [8.494, 4.187, 7.471], [1.124, 5.967, 8.249], [9.398, 8.479, 6.825], [2.342, 7.92, 7.103], [1.857, 1.486, 6.736], [9.457, 2.639, 12.922], [4.501, 0.892, 10.098], [6.541, 5.157, 14.604], [5.428, 10.589, 15.686], [7.057, 4.287, 8.171], [1.846, 9.241, 17.228], [2.818, 5.676, 6.032], [5.484, 4.293, 8.516], [11.2, 4.019, 16.682], [4.62, 2.615, 6.259], [8.17, 0.663, 5.589], [8.886, 5.684, 7.055], [4.23, 7.721, 12.091], [2.672, 7.205, 12.392], [5.123, 4.693, 12.465], [1.88, 10.378, 6.504], [4.319, 9.269, 11.688], [8.391, 1.47, 13.083], [0.217, 4.758, 9.182], [4.791, 5.529, 7.722], [0.751, 5.642, 16.817], [5.8, 8.962, 9.666], [1.972, 9.331, 7.738], [1.638, 6.504, 6.783], [10.398, 10.101, 11.69], [2.059, 10.756, 13.298], [5.686, 5.407, 11.169], [9.27, 1.555, 6.454], [6.573, 7.714, 5.712], [1.304, 4.02, 10.058], [0.367, 1.914, 6.177], [4.869, 4.063, 5.526], [5.975, 1.214, 16.768], [4.868, 2.918, 7.86], [9.285, 6.987, 6.172], [3.149, 9.836, 8.73], [6.611, 0.177, 11.537], [9.59, 3.572, 8.499], [6.321, 9.27, 5.239], [5.349, 10.125, 10.721], [9.541, 9.507, 8.081], [2.012, 0.877, 10.752], [3.066, 2.214, 5.939], [9.62, 3.369, 14.415], [0.346, 6.641, 5.781], [7.012, 2.871, 17.409], [10.48, 2.173, 15.983], [1.764, 1.421, 16.666], [3.782, 1.586, 21.089], [9.08, 9.248, 17.104], [9.031, 10.678, 20.61], [5.536, 10.515, 18.545], [7.28, 8.273, 22.624], [8.513, 5.482, 14.857], [10.591, 6.05, 18.281], [1.172, 8.254, 14.56], [9.705, 8.614, 15.213], [10.781, 6.834, 21.1], [3.777, 5.46, 22.574], [9.034, 4.169, 22.197], [8.879, 1.783, 17.052], [5.532, 9.421, 22.194], [7.352, 6.66, 18.785], [2.033, 7.95, 20.808], [5.53, 2.704, 20.804], [5.532, 7.952, 20.806], [3.779, 10.71, 22.557], [5.719, 9.277, 16.659], [8.863, 10.692, 18.452], [7.887, 7.287, 15.622], [10.764, 0.942, 18.93], [8.277, 4.456, 16.719], [10.259, 6.294, 15.668], [10.78, 8.272, 22.623], [3.781, 6.833, 21.1], [3.876, 9.347, 18.711], [2.184, 10.839, 18.432], [5.337, 6.817, 16.956], [3.854, 1.382, 18.94], [7.28, 6.836, 21.097], [2.038, 10.052, 15.265], [10.785, 3.019, 22.617], [3.85, 10.895, 15.657], [9.031, 9.424, 22.195], [7.204, 1.478, 18.961], [9.036, 5.428, 20.617], [2.035, 2.704, 20.798], [2.027, 10.675, 20.61], [10.546, 10.673, 15.271], [7.284, 10.716, 22.566], [3.82, 6.493, 18.97], [5.537, 10.676, 20.611], [10.786, 5.462, 22.575], [3.532, 7.835, 17.463], [3.781, 3.016, 22.624], [7.212, 9.478, 18.869], [8.807, 8.866, 13.608], [5.527, 5.426, 20.618], [5.531, 4.169, 22.199], [7.225, 4.058, 19.01], [7.282, 5.462, 22.568], [5.496, 5.487, 18.441], [2.824, 6.855, 14.446], [8.738, 5.266, 18.55], [5.266, 3.892, 17.313], [9.03, 7.953, 20.806], [10.783, 1.584, 21.09], [7.281, 3.022, 22.62], [2.031, 9.419, 22.195], [7.281, 1.587, 21.092], [3.784, 8.27, 22.626], [10.781, 10.714, 22.565], [9.033, 2.704, 20.804], [2.208, 6.335, 16.544], [6.162, 10.423, 14.332], [2.034, 4.168, 22.196], [2.031, 5.424, 20.615], [9.713, 5.664, 10.213], [5.377, 2.8, 14.132], [8.498, 10.18, 12.229], [3.579, 8.326, 15.454], [7.354, 8.184, 17.407], [2.066, 5.524, 11.229], [6.462, 1.386, 13.139], [10.658, 7.876, 11.954], [3.357, 3.043, 16.312], [9.135, 5.922, 12.946], [5.92, 7.59, 15.144], [3.517, 1.857, 13.508], [4.817, 7.356, 13.55], [7.269, 5.669, 11.122]]}, "run_times": ["melt and quench of 2 cells with the learned potential PET-MAD, 64 runs (158 atoms): 2,712 to 5,168 s each on 4 vCPUs (AMD EPYC, Intel Xeon).", "r²SCAN relaxation, 124 runs (158 atoms): 103 to 993 s each on 16 vCPUs (AMD EPYC, Intel Xeon).", "HSE06 single point, 3 runs (158 atoms): 887 to 1,082 s each on 16 vCPUs (Intel Xeon)."]}